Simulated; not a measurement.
{"property": "core-level binding energies and their shifts (XPS)", "surface": "amorphous HfO₂ with 6.7 OH per nm²", "species": "NH3 (ammonia), adsorbed whole. Its N is bonded to 1 Hf of the surface.", "structure_from": "r²SCAN+rVV10 in our DFT code relaxed it, after a search with a learned potential. It's the lowest structure found in which the adsorbate stays whole, and its reactions, which may lead lower, weren't searched for. In that functional it lies at -1.06 eV from the clean slab and the free adsorbate.", "series": ["Core levels after adsorption of the hydrides of C, N, O and F on amorphous HfO₂ with 6.7 OH per nm², changing the element", "Core levels after adsorption of the hydrides of group 15 on amorphous HfO₂ with 6.7 OH per nm², changing the element", "Core levels after adsorption of ammonia and the methylamines on amorphous HfO₂ with 6.7 OH per nm², changing the number of methyl groups", "Core levels after adsorption of ammonia and the primary amines, RNH2, on amorphous HfO₂ with 6.7 OH per nm², changing the group R", "Core levels after adsorption of NHx on amorphous HfO₂ with 6.7 OH per nm², changing the number of H", "Core levels after adsorption of NH3 on hydroxylated amorphous oxides, changing the oxide", "Core levels after adsorption of NH3 on hydroxylated HfO₂, changing its form and face", "Core levels after adsorption of NH3 on amorphous HfO₂, changing how the surface is ended"], "slab": "The slab was cut from a glass that the learned potential PET-MAD-S 1.6 quenched from the melt, and that r²SCAN+rVV10 relaxed to zero stress. Its lower part is held, and carries three split water molecules. That potential placed the water, and annealed the slab, and r²SCAN+rVV10 then chose among several forms. Here its cell has 63 O, 28 Hf, 17 H and N in all, on 1.19 nm², which makes 0.84 of the added species per nm². This is one patch of 1.2 nm² of one glass, whose sites differ from each other and from other patches'.", "definition": "A binding energy is the energy that takes one electron out of that atom's core shell, with the other electrons relaxed and the nuclei held, as in the main line of an X-ray photoelectron spectrum (XPS). It counts from the clean face's vacuum level, with the substrate's own lines held where they are on the clean face, as spectra are aligned in practice. A measured spectrum counts from the sample's Fermi level, and so lies several eV lower, so it's the distances between the lines here, the substrate's included, that compare with one. A shift is this line less the other, so that a positive one is a higher binding energy. Its initial-state part is the change in the depth of the shell's Kohn–Sham level without a hole, and its final-state part is the rest, which is negative where the hole is better screened. Satellites, multiplets and vibrations are left out.", "method": "Plane-wave PAW DFT in VASP 6.6.1, in r²SCAN, HSE06 and PBEsol, all on that one structure, with a cutoff of 450 eV, real-space projectors, Gaussian smearing of 0.05 eV, the Γ point, and the Coulomb kernel cut off across the vacuum. The PAW files are O, Hf_sv_GW, H and N_GW. Each energy is the difference of two self-consistent total energies, with and without the hole (ΔSCF). The hole is spherical and has no spin, and the rest of the core is frozen. The runs have no spin. The electron leaves the slab. Our own classical correction turns the thin slab, with a hole in every cell, into a thick solid with one hole. It treats the hole as a charge in a layered dielectric (after Komsa and Pasquarello, Phys. Rev. Lett. 110, 095505, 2013), whose permittivity is the slab's own answer to a field in r²SCAN. With a hole the bands' fillings are held, with few or no empty bands, so VASP's warnings of too few bands and of their order are expected. The energy is minimised until a step gains under 3 meV, or for at most 16 steps (twice, if those still gain over 30), in PBEsol from the ground state's orbitals, and then in each other functional from the last one's. That aims at the state which grows out of the ground state, though where the hole pulls an empty level down, electrons can drift into it. Charges are Bader's, from critic2, and count the hole's own. They're only a rough guide to a shift, since a hole makes its atom's basin swell, and the border between two atoms of one element moves easily. So a species' gain of Bader electrons overstates what the hole draws from the slab, most of all where its atom is bonded to the surface. A bond here is a distance within about 0.4 Å of the sum of two covalent radii.", "scale": "The calculation gives only differences, so each functional is made to match one measured line of each element, which no shift depends on: N 1s at 405.52 eV in NH3 gas (as given by Jana and Herbert, 2023); Hf 4f7/2 at 14.2 eV from the Fermi level in hafnium (as given by the X-Ray Data Booklet), with HSE06 made to match r²SCAN on HfCl4 gas instead; O 1s at 539.9 eV in H2O gas (as given by Ozaki et al., 2016). ", "known_errors": "Our lab check was on OH, water and small molecules on oxides, half of them on TiO₂. r²SCAN missed 14 measured shifts between two lines of one element in one sample by 0.30 eV on average, or 11% of their mean size (HSE06 by 0.31 eV and PBEsol by 0.29 eV), and by 1.1 at most, and had the right sign in 14 of the 14 of 0.2 eV or more. It missed 4 distances between lines of unlike elements by 0.34 eV on average, or 0.16% (HSE06 by 0.26 eV and PBEsol by 0.53 eV), and by 0.5 at most. That met our own marks. It had no case like this one, with such a species on this sort of substrate, so these values' errors may be larger. A transition metal's own line in a compound is less sure: r²SCAN missed 6 measured shifts of Ti, Cr, Fe and Co between gases by 0.45 eV on average, or 18% (HSE06 by 0.30 eV). The scale of Hf is set in a metallic crystal, and carries over to other materials less well. On such scales r²SCAN's binding energies of gases were off from measurements by -0.1 to +0.1 eV for Sn, -1.2 to -0.3 eV for Ti, -1.1 to -0.3 eV for Cr, +0.3 to +0.4 eV for Fe and +0.2 to +0.9 eV for Co (at most 0.3%), and no other element was tested. A distance between such a line and another element's has that error too, and shifts between like compounds should be surer. On the molecules by which we chose the PAW files, r²SCAN's shifts differed on average from those of all-electron PySCF, whose whole core relaxes, by 0.04 eV for N (1%; 8 molecules; 0.02 eV in the final-state part alone), 0.04 eV for Hf (2%; 3 molecules; 0.25 eV in the final-state part alone) and 0.03 eV for O (2%; 8 molecules; 0.05 eV in the final-state part alone). In tests on a few insulators and semiconductors, a line moved by 0.03 eV on average and 0.16 at most with the holes twice as far apart, at the same coverage (21 holes, in PBEsol); by 0.03 eV on average and 0.10 at most with a thicker slab (9 holes, in PBEsol); by 0.01 eV on average and 0.08 at most with a finer k-mesh (15 holes, in PBEsol); by 0.03 eV on average and 0.13 at most with a cutoff of 600 eV and exact projectors (9 holes, in r²SCAN). Between our thin slabs of one compound, the distance of the substrate's own lines from each other varies by up to about 0.4 eV (0.7 in SrTiO₃). No shift of a surface species from a free molecule was checked against measurements, and such a one also has the error of the face's vacuum level. The lines are for this coverage, and include the field of the species in the other cells. In three PBEsol tests outside metals, a quarter of the coverage moved a line by 0.14 to 0.37 eV, or 14 to 27% of the species' change to the vacuum level. A line also depends on its structure: bonds 0.02 Å shorter moved one molecule's Hf 4f by 0.22 eV.", "substrate": {"about": "Its own lines are of a hole on one atom near the clean slab's middle, which is only 6 Å under its outermost atoms, moved by their initial-state shifts to the mean of that element's atoms there.", "binding_energy_eV": {"Hf 4f7/2": {"r²SCAN": 20.53, "HSE06": 20.5, "PBEsol": 20.19}, "O 1s": {"r²SCAN": 534.35, "HSE06": 534.35, "PBEsol": 534.51}}, "standard_deviation_of_those_atoms'_levels_in_r²SCAN_eV": {"Hf": 0.2, "O": 0.3}, "electronic_permittivity_in_the_slab's_middle_in_r²SCAN": 4.3, "change_of_the_vacuum_level_from_the_clean_face's_in_r²SCAN_eV": -0.35}, "lines": [{"line": "N 1s", "atom": "N1", "which_is": "N in NH3, bonded to 3 H, and to Hf of the surface", "atoms_like_it_with_itself": 1, "bond_lengths_ang": {"H": [1.01, 1.01, 1.02], "surface Hf": [2.42]}, "height_over_the_clean_face's_outermost_heavy_atom_ang": -1.4, "binding_energy_eV": {"r²SCAN": 405.18, "HSE06": 405.23, "PBEsol": 405.06}, "shifts": [{"from": "free NH3's N bonded to 3 H", "eV": {"r²SCAN": -0.34, "HSE06": -0.29, "PBEsol": -0.46}, "initial-state_part_in_r²SCAN_eV": 1.45, "final-state_part_in_r²SCAN_eV": -1.79}], "in_r²SCAN": {"bader_charge_without_and_with_the_hole_e": [-1.27, -1.31], "species'_gain_of_bader_electrons_with_the_hole": 0.15, "correction_for_the_hole's_images_already_included_eV": 2.6}}, {"line": "Hf 4f7/2", "atom": "Hf2", "which_is": "surface Hf bonded to 6 O, and to N of the species", "atoms_like_it_with_itself": 1, "bond_lengths_ang": {"O": [2.01, 2.07, 2.08, 2.12, 2.24, 2.26], "species N": [2.42]}, "height_over_the_clean_face's_outermost_heavy_atom_ang": -3.2, "binding_energy_eV": {"r²SCAN": 20.77, "HSE06": 20.75, "PBEsol": 20.41}, "shifts": [{"from": "the substrate's own line", "eV": {"r²SCAN": 0.24, "HSE06": 0.25, "PBEsol": 0.22}, "initial-state_part_in_r²SCAN_eV": 0.13, "final-state_part_in_r²SCAN_eV": 0.11}], "in_r²SCAN": {"bader_charge_without_and_with_the_hole_e": [2.62, 2.76], "correction_for_the_hole's_images_already_included_eV": 2.34}}], "agreement_of_the_functionals": {"shifts_whose_sign_they_agree_on": 2, "shifts_whose_sign_they_disagree_on": 0, "their_mean_span": "0.11 eV, or 36% of the shifts' mean size"}, "clean_face's_top_atoms'_binding_energies_in_r²SCAN_eV": ["Hf bonded to 6 O, 3.3 Å deep: 20.79", "Hf bonded to 7 O, 3.3 Å deep: 20.74"], "structure": {"about": "In Å, with z along the outward normal. The atoms with lines are numbered, and the rest of the species and the slab's nearest atoms follow.", "cell_ang": [[11.045, 0.0, 0.0], [-0.301, 10.819, 0.0], [0.0, 0.0, 23.0]], "atoms": ["N1 0.00 0.00 0.00", "Hf2 -0.65 -1.41 -1.85", "H -0.20 0.95 -0.30", "H -0.53 -0.17 0.85", "H 0.99 -0.07 0.21", "O -1.61 -1.92 -3.55", "O 0.26 0.14 -2.87", "O 1.37 -1.88 -1.70", "O -2.19 -1.77 -0.43", "O -2.05 0.33 -1.99", "O -0.34 -3.62 -2.22", "H -2.32 -2.71 -0.22", "O -0.30 3.09 -2.25", "Hf 2.19 -0.52 -3.11", "O -3.56 1.21 0.53", "Hf -3.69 -0.25 -1.03", "Hf -0.92 -3.67 -4.32", "Hf -1.11 1.55 -3.49", "H -3.68 1.15 1.48", "Hf 1.86 -3.80 -2.34"]}, "run_times": ["the ground state of a slab in VASP, in PBEsol and then r²SCAN and then HSE06, with its answer to a field (109 atoms): 1,991 s on 16 vCPUs (Intel Xeon).", "a core hole of a slab in VASP, in PBEsol and then r²SCAN and then HSE06, 2 runs (109 atoms): 994 to 1,279 s each on 16 vCPUs (AMD EPYC, Intel Xeon)."]}